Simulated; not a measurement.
{"formula": "DyFe6Ga6", "space_group": "Immm", "property": "magnetic ground state among collinear orders", "method": {"name": "r²SCAN", "program": "our DFT code", "known_error": "On metals of V to Ni other than oxides and halides in our tests, it told rightly whether a magnet has a net moment or is an antiferromagnet in 82 of 96, made strong magnets' net moments 14% too large on average, and gave moments to 13 of 22 that have no magnetic order. Its competing phases and elements may have used one too. Put on one zero, their energies agreed within 0.13 meV per atom in nine of ten, but about one magnetic run in fifty ended in another state."}, "notes": ["The moments are spins alone, and a site's is that within a sphere whose radius is about 0.4 of its atom's shortest bond.", "A label such as Fe1 counts that element's sites, in the structure's order.", "The polarisation is averaged over about 0.1 eV.", "Moments that are too large can reverse the polarisation's sign, as they do in iron.", "Dy is calculated as trivalent, with its 4f electrons held in the core, so their moment and levels are left out. Its PAW file is pslibrary's, regenerated with an added f projector that was set by agreement with VASP.", "In our tests r²SCAN made most magnetic metals' net moments too large, a few by over half. A weak moment can be several times too large, and even a large one may not be real."], "caution": "Some of these results are doubtful; see the notes after them.", "values": {"magnetic_order_without_4f_moments": "ferromagnetic", "kind_of_order_is_decided_in_this_method": true, "net_moment_without_4f_moments_μB_per_formula_unit": 13.09, "magnetisation_without_4f_moments_T": 0.83, "site_moments_without_4f_moments_μB": {"Dy": -0.15, "Fe1": 2.45, "Fe2": 2.41, "Ga1": -0.06, "Ga2": -0.08, "Ga3": -0.08}, "spin_polarisation_at_fermi_level_percent_without_4f_moments": 47, "list_of_orders": [{"order": "parallel spins", "energy_meV_per_magnetic_atom": 0}, {"order": "spins opposed in none of the Fe1–Fe2 pairs at 2.49 Å, none of the Fe2–Fe2 pairs at 2.50 Å and half of the Fe1–Fe1 pairs at 4.14 Å", "energy_meV_per_magnetic_atom": 8.7}, {"order": "spins opposed in none of the Fe1–Fe2 pairs at 2.49 Å, none of the Fe2–Fe2 pairs at 2.50 Å and all of the Fe1–Fe1 pairs at 4.14 Å", "energy_meV_per_magnetic_atom": 27}, {"order": "spins opposed in all of the Fe1–Fe2 pairs at 2.49 Å, none of the Fe2–Fe2 pairs at 2.50 Å and all of the Fe1–Fe1 pairs at 4.14 Å", "energy_meV_per_magnetic_atom": 292}]}, "structure": {"cell": {"a": 5.006, "b": 8.55, "c": 8.612}, "sites": [["Dy", "2a", 0, 0, 0], ["Fe", "4h", 0, 0.2579, 0.5], ["Fe", "8k", 0.25, 0.25, 0.25], ["Ga", "4g", 0, 0.3335, 0], ["Ga", "4i", 0, 0, 0.3456], ["Ga", "4j", 0.5, 0, 0.1878]], "relaxed_in": "r²SCAN", "starting_structure": "a calculated one from the Materials Project"}, "ground_state": {"method": "r²SCAN", "program": "our DFT code", "energy_above_hull_meV_per_atom": 0}, "notes_on_the_results": {"notes": ["By their coarse meshes of k-points, the list's energies can be several meV off.", "This is the lowest state found from 13 collinear starts. The list's distances and energies, per Fe, are from rougher runs with fewer k-points, on the structure relaxed from parallel spins. With the two compared states relaxed and with the full k-points, the best other state lies 7.5 meV per Fe higher. The best other state turns over less often than the simplest orders do, as with two layers up and two down. Against parallel spins, one of the simplest lies at +24 meV per Fe with the full k-points, and any that had only a rougher run may lie lower. The list leaves out further states, from +127 up."]}}